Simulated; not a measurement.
{"formula": "C28H26N4O4", "space_group": "P-1", "property": "orbital make-up of the electronic states", "method": {"name": "r²SCAN+rVV10, with Löwdin's projections of the states", "program": "our DFT code", "known_error": "In our tests on 61 crystals, our DFT code and VASP agreed within 0.05 eV on a centre and 1 point on a share nine times in ten, but another choice of orbitals often changes a share by 10 to 60% of itself, and typically moves a centre by 0.1 eV, or by 0.3 for an early metal's d and 0.7 for a metal's p."}, "notes": ["Our DFT code projects the states on free atoms' orbitals, made orthogonal by Löwdin's method, and our own script averages over energy, so counts and shares are approximate.", "A shell's centre is the mean energy of the middle 80% of its filled states, over all its element's atoms, and its marks are the means around their 10% and 90% points. Its count includes its share of the bonds, so a formally empty shell has one too.", "What a shell has below the lowest energy that is counted, as in the 2s bands of N, O and F, is left out, so its count can be short.", "Energies are from the valence-band top, and states are counted down to −12 eV. A shell may have gaps between its marks, so its centre is a mean and needn't be a level. Weight in a distant band can pull a mark far out, and the centre too.", "The shares of the highest filled and the lowest empty state are means over any states that are degenerate with them. Those within 0.3 eV can differ, since a flatter band nearby can outweigh that state.", "The rest of the states lies in shells that aren't named, such as most elements' outer s, or in no orbital, as between the atoms.", "The remaining notes are on the crystal's structure and ground state.", "In a crystal of molecules, the gap in r²SCAN+rVV10 was typically 35 to 45% narrower than by G₀W₀ in our tests."], "values": {"filled_shells": {"C 2p": {"electrons_per_atom": 2.8, "centre_eV": -4.54, "lower_mark_eV": -9.0, "upper_mark_eV": -0.8}, "H 1s": {"electrons_per_atom": 0.7, "centre_eV": -5.46, "lower_mark_eV": -9.5, "upper_mark_eV": -2.4}, "O 2p": {"electrons_per_atom": 4.7, "centre_eV": -3.46, "lower_mark_eV": -7.6, "upper_mark_eV": -0.6}, "N 2p": {"electrons_per_atom": 3.5, "centre_eV": -3.9, "lower_mark_eV": -9.4, "upper_mark_eV": -0.3}}, "shares_within_0.3_eV_of_the_valence_band_top_percent": {"C 2p": 53, "N 2p": 32, "H 1s": 4, "O 2p": 4, "the rest": 7}, "shares_within_0.3_eV_of_the_conduction_band_bottom_percent": {"C 2p": 82, "N 2p": 16, "the rest": 3}, "shares_of_the_highest_filled_state_percent": {"C 2p": 44, "N 2p": 42, "H 1s": 4, "O 2p": 2, "the rest": 8}, "shares_of_the_lowest_empty_state_percent": {"C 2p": 82, "N 2p": 16, "the rest": 3}}, "structure": {"cell": {"a": 5.319, "b": 9.305, "c": 12.34, "alpha": 81.74, "beta": 89.05, "gamma": 77.54}, "sites": [["C", "2i", 0.0256, 0.1143, 0.2741], ["C", "2i", 0.0617, 0.6625, 0.8395], ["C", "2i", 0.0825, 0.664, 0.2258], ["C", "2i", 0.0942, 0.5971, 0.3345], ["C", "2i", 0.2088, 0.8522, 0.6728], ["C", "2i", 0.2313, 0.8319, 0.0717], ["C", "2i", 0.2506, 0.7554, 0.1877], ["C", "2i", 0.2736, 0.6214, 0.4065], ["C", "2i", 0.2722, 0.9633, 0.5885], ["C", "2i", 0.2969, 0.6177, 0.7899], ["C", "2i", 0.372, 0.7135, 0.7056], ["C", "2i", 0.4344, 0.7764, 0.26], ["C", "2i", 0.4455, 0.7103, 0.3687], ["C", "2i", 0.4709, 0.7898, 0.0053], ["H", "2i", 0.0384, 0.4736, 0.6376], ["H", "2i", -0.0034, 0.5925, 0.9074], ["H", "2i", 0.0607, 0.3527, 0.8299], ["H", "2i", 0.0718, 0.8061, 0.0286], ["H", "2i", 0.1586, 0.0087, 0.2982], ["H", "2i", 0.131, 0.0683, 0.5683], ["H", "2i", 0.1889, 0.9528, 0.0684], ["H", "2i", 0.2816, 0.5708, 0.4916], ["H", "2i", 0.3645, 0.1563, 0.129], ["H", "2i", 0.4168, 0.5097, 0.819], ["H", "2i", 0.4141, 0.2705, 0.5755], ["H", "2i", 0.4317, 0.1539, 0.7692], ["H", "2i", 0.4449, 0.3162, 0.3343], ["O", "2i", 0.3551, 0.3179, 0.9673], ["O", "2i", 0.4697, 0.8813, 0.9127], ["N", "2i", 0.0974, 0.2061, 0.1923], ["N", "2i", 0.4888, 0.9406, 0.5389]], "relaxed_in": "r²SCAN+rVV10", "starting_structure": "a measured one from the Crystallography Open Database"}, "ground_state": {"method": "r²SCAN+rVV10", "program": "our DFT code", "energy_above_hull_meV_per_atom": 207, "magnetic_order": "none"}, "notes_on_the_results": {"notes": ["The remaining notes are on the crystal's structure and ground state.", "Its volume ends 6% smaller than in the measured structure from which it began. The calculation leaves out thermal and zero-point expansion."]}, "run_times": {"this_property": ["Our DFT code, r²SCAN+rVV10 single point with density of states (62 atoms, 45 k-points, 385-point k-mesh for the density of states): 2.4 min on 16 vCPUs (AMD EPYC)."]}}